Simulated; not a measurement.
{"formula": "NH6AsO4", "space_group": "I-42d", "property": "electronic permittivity and Born charges", "method": {"name": "HSE06 perturbation theory, with the ions held, on the structure from r²SCAN", "program": "dft", "known_error": "In our tests of HSE06 on 19 crystals without moments, the electronic permittivity was typically 2% from the measured one, and at worst 35% too low, but no tested crystal was molecular or hydrogen-bonded."}, "notes": ["The indices and the reflectance, at normal incidence, hold well below the gap and above the vibrations, and the polarisability is by Clausius and Mossotti's relation. A single permittivity is a mean over directions, and the single index and the reflectance follow from the mean electronic permittivity. The principal indices are listed lowest first, and the birefringence is their spread.", "Tensors have x along a and y in the plane of a and b, and a Born tensor is that of the atom at its site's listed position, with a row for each direction of the field. An element's sites are numbered in the structure's order.", "The remaining notes are on the crystal's structure and ground state.", "The gap in r²SCAN is typically 20 to 30% too narrow, by our tests."], "caution": "Some of these results are doubtful; see the notes after them.", "values": {"electronic_permittivity": 2.4, "refractive_index": 1.55, "principal_refractive_indices": [1.492, 1.576, 1.576], "birefringence": 0.084, "reflectance_below_the_gap": 0.046, "electronic_polarisability_Å3_per_formula_unit": 8.51, "electronic_permittivity_tensor": [[2.48, 0, 0], [0, 2.48, 0], [0, 0, 2.23]], "born_charges_e": [{"site": "N", "mean": -0.71, "tensor": [[-0.78, -0.03, 0], [0.03, -0.78, 0], [0, 0, -0.55]]}, {"site": "H1", "mean": 1.09, "tensor": [[0.2, 0, 0], [0, 2.8, -0.14], [0, -0.75, 0.26]]}, {"site": "H2", "mean": 0.51, "tensor": [[0.25, 0.11, 0.05], [0.17, 0.88, 0.27], [0.05, 0.27, 0.41]]}, {"site": "As", "mean": 3.16, "tensor": [[3.16, -0.39, 0], [0.39, 3.16, 0], [0, 0, 3.15]]}, {"site": "O", "mean": -1.67, "tensor": [[-2.31, -0.32, -0.36], [-0.11, -1.51, -0.33], [-0.56, -0.39, -1.2]]}]}, "measured": ["Measured: refractive index 1.5583 (at 1000 nm, in the basal plane).", "Measured: refractive index 1.6401 (at 300 nm, in the basal plane).", "Measured: refractive index 1.5766 (tetragonal, at 589 nm, in the basal plane)."], "structure": {"cell": {"a": 7.583, "c": 7.798}, "sites": [["N", "4a", 0, 0, 0], ["H", "8d", 0.3451, 0.25, 0.125], ["H", "16e", 0.0194, 0.6104, 0.3245], ["As", "4b", 0, 0, 0.5], ["O", "16e", 0.0916, 0.6604, 0.8718]], "relaxed_in": "r²SCAN", "starting_structure": "a calculated one from the Materials Project"}, "ground_state": {"method": "r²SCAN", "program": "dft", "energy_above_hull_meV_per_atom": 34, "magnetic_order": "none"}, "notes_on_the_results": {"notes": ["The structure's stability wasn't tested in HSE06. In r²SCAN a vibration at Γ is imaginary, at 714i cm⁻¹.", "The remaining notes are on the crystal's structure and ground state.", "Learned potentials relaxed some other structures of this formula and put them higher, and DFT didn't calculate them, so one may still be lower."]}, "run_times": {"this_property": ["HSE06 single point (24 atoms, 16 k-points): 10 s on 16 vCPUs (AMD EPYC).", "HSE06 DFPT permittivity and Born charges with their ground state (24 atoms, 16 k-points, further k-points of its own for the field's response): 44 s on 16 vCPUs (AMD EPYC).", "Together these used 14 vCPU-minutes."]}}